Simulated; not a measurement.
{"reaction": "PF5 → PF4 + F", "what": "Loss of F from phosphorus pentafluoride as a radical, in the gas", "about": "Each species is calculated as one uncharged molecule in vacuum, in its lowest form found, whatever its form in a real solid, liquid or vapour. Molecules are chosen to fill series, and some have never been made.", "series": ["Loss of F from MF5 as a radical, in the gas", "Loss of F from PFₙ as a radical, in the gas"], "method": {"program": "The DFT code, in Gaussian basis sets, with all electrons and scalar relativity (X2C).", "structures": "Shapes, conformers and spins were searched with the learned potential OrbMol-v2. The lowest few of each spin were then relaxed in PBE0-D3(BJ), which also gave the harmonic vibrations. That used x2c-TZVPPall on C and H, and the energies' basis on other atoms.", "energies": "Single points on those structures, each with a search for lower electronic states, in x2c-TZVPPall (quadruple zeta from K on) with added diffuse functions, and with no counterpoise correction. Open shells are unrestricted, and so is a singlet where that lowers it. Each species has the spin that is lowest in ωB97M-V, which is the main method. ωB97M(2) is a double hybrid.", "CCSD(T)": "On restricted Hartree–Fock orbitals, in x2c-TZVPPall, plus MP2's change on going to x2c-QZVPPall with added diffuse functions. Hf to Hg instead have cc-pwCVTZ-PP and cc-pwCVQZ-PP, with core potentials. The valence is correlated, with any shells just under it, and the rest is frozen. It isn't extrapolated to a complete basis.", "thermal_terms": "An ideal gas at 1 bar, of rigid rotors with PBE0-D3(BJ)'s unscaled harmonic vibrations. The entropy of modes under about 100 cm⁻¹ is damped by Grimme's formula. Only one conformer counts, so entropies and free energies of floppy molecules are rough. All the methods share these terms, and the spin–orbit shift.", "charges_and_bond_orders": "Intrinsic charges and spin populations come from the DFT code's own form of intrinsic atomic orbitals, and bond orders are Wiberg–Mayer indices in similar orbitals.", "spin_orbit_coupling": "Only degenerate radicals' first-order lowering is counted, from their PBE0 orbitals, or for a free atom from the DFT code's built-in PBE atom."}, "check_against_measurements": "On 36 measured main-group bond enthalpies (nearly all to H, halogens or alkyls, and none of them to Ga or In), ωB97M-V is off by a mean of 10 kJ/mol (3.1%), and passes the marks that were set beforehand. Its changes between like molecules are 18% off, and 40 of the 40 clear ones have the right sign. The other methods' mean errors are PBE0-D3(BJ) 4.7% on 39, r²SCAN-D4 5.4% on 39, ωB97M(2) 3.3%, CCSD(T) 3.3% on 38. Cases that the two ωB97M functionals were probably fitted to don't count for those.", "check_of_the_search": "Of 139 random reactions that were searched again, with 2.5 times the effort and other random starts, 0 of 263 species and 2 of 32 saddles came out over 4 kJ/mol lower. The largest fall in a barrier was 41 kJ/mol (13%). The reaction enthalpies moved by a mean of 0.1 kJ/mol (0.04%). That leaves out 1 whose repeat hadn't ended.", "products_less_reactants": {"enthalpy_at_298_K_kJ_per_mol": {"ωB97M-V": 541.9, "PBE0-D3(BJ)": 521.6, "r²SCAN-D4": 526.9, "ωB97M(2)": 542.9, "CCSD(T)": 552.7}, "agreement": "The 5 values agree on its sign. They span 31 kJ/mol, or 6% of ωB97M-V's.", "its_parts_kJ_per_mol": {"ωB97M-V electronic energy": 551.6, "spin–orbit shift": -1.7, "PBE0-D3(BJ) zero-point energy": -13.2, "heating to 298 K": 5.1}, "PBE0-D3(BJ)_entropy_at_298_K_J_per_mol_K": 159, "ωB97M-V_Gibbs_energy_at_1_bar_kJ_per_mol": {"298 K": 494, "500 K": 461, "700 K": 428}, "D3(BJ)_dispersion's_part_of_PBE0's_value_kJ_per_mol": 2.2}, "the_broken_bond_in_PBE0-D3(BJ)": {"ligand": "F", "distances_Å": {"P–F": 1.58}, "bond_order": 0.64, "relaxed_force_constant_N_per_m": 491, "ligand's_intrinsic_charge_e": -0.53, "ligand's_Bader_charge_e": -0.8, "electronic_energy_to_part_the_unrelaxed_fragments_kJ_per_mol": 572, "their_relaxation_afterwards_kJ_per_mol": {"the rest": -41, "the ligand": 0}}, "ceilings_on_the_rate": {"method": "A rough ceiling, as no path was searched: the equilibrium constant, times the rate at which the two products would rejoin if every collision of hard spheres 5 Å across did so, and at most kT/h. A barrier to rejoining, a change of spin or the need to line up makes the real rate lower, perhaps by powers of ten. It's the forward rate alone, in the high-pressure limit, so a small molecule at a reactor's pressure can be far slower, and a surface far faster. The rates aren't checked against measurements, and an error of 10 kJ/mol changes one 8-fold at 300 °C. The methods share their entropies, whose error can be tenfold too, and isn't in the spread.", "200 °C": {"log10_of_the_rate_per_s": {"ωB97M-V": -41.5, "PBE0-D3(BJ)": -39.2, "r²SCAN-D4": -39.8, "ωB97M(2)": -41.6, "CCSD(T)": -42.6}, "spread_across_methods_in_powers_of_ten": 3.4, "in_ωB97M-V": {"set_by": "the products' parting", "ΔH_kJ_per_mol": 543, "log10_of_the_prefactor_of_exp(−ΔH/RT)_per_s": 18.5}}, "300 °C": {"log10_of_the_rate_per_s": {"ωB97M-V": -31.0, "PBE0-D3(BJ)": -29.2, "r²SCAN-D4": -29.7, "ωB97M(2)": -31.1, "CCSD(T)": -32.0}, "spread_across_methods_in_powers_of_ten": 2.8, "in_ωB97M-V": {"set_by": "the products' parting", "ΔH_kJ_per_mol": 544, "log10_of_the_prefactor_of_exp(−ΔH/RT)_per_s": 18.6}}, "400 °C": {"log10_of_the_rate_per_s": {"ωB97M-V": -23.7, "PBE0-D3(BJ)": -22.1, "r²SCAN-D4": -22.5, "ωB97M(2)": -23.8, "CCSD(T)": -24.5}, "spread_across_methods_in_powers_of_ten": 2.4, "in_ωB97M-V": {"set_by": "the products' parting", "ΔH_kJ_per_mol": 544, "log10_of_the_prefactor_of_exp(−ΔH/RT)_per_s": 18.5}}}, "species": [{"species": "PF5", "name": "phosphorus pentafluoride", "formula": "F5P", "spin": "singlet", "starts_relaxed": {"by the learned potential": 16, "by DFT, until clearly higher": 3}, "in_PBE0-D3(BJ)": {"bonds_to_the_centre": [{"ligand": "F", "count": 3, "distances_Å": {"P–F": 1.542}, "bond_order": 0.71, "relaxed_force_constant_N_per_m": 584, "ligand's_intrinsic_charge_e": -0.48}, {"ligand": "F", "count": 2, "distances_Å": {"P–F": 1.58}, "bond_order": 0.64, "relaxed_force_constant_N_per_m": 491, "ligand's_intrinsic_charge_e": -0.53}], "angles_degrees": {"F–P–F": [90, 120, 180]}, "centre's_charge_e": {"intrinsic": 2.5, "Bader": 3.97}, "dipole_moment_D": 0.0, "highest_filled_level_eV": -12.13, "orbital_gap_eV": 11.68, "zero_point_energy_kJ_per_mol": 44.3, "entropy_at_298_K_J_per_mol_K": 302, "strongest_harmonic_infrared_bands_[cm⁻¹,km/mol]": [[522, 75], [566, 54], [954, 404], [1021, 538]], "atoms_Å": "P 0.000 0.000 0.000; F -0.959 -1.192 0.192; F -0.961 0.912 0.861; F 0.961 -0.912 -0.861; F -0.179 0.948 -1.203; F 1.139 0.244 1.011"}}, {"species": "PF4", "name": "phosphorus tetrafluoride", "formula": "F4P", "spin": "doublet", "⟨S²⟩_in_ωB97M-V": 0.752, "starts_relaxed": {"by the learned potential": 16, "by DFT, until clearly higher": 3}, "in_PBE0-D3(BJ)": {"bonds_to_the_centre": [{"ligand": "F", "count": 2, "distances_Å": {"P–F": 1.548}, "bond_order": 0.72, "relaxed_force_constant_N_per_m": 589, "ligand's_intrinsic_charge_e": -0.49}, {"ligand": "F", "count": 2, "distances_Å": {"P–F": 1.603}, "bond_order": 0.7, "relaxed_force_constant_N_per_m": 404, "ligand's_intrinsic_charge_e": -0.5}], "angles_degrees": {"F–P–F": [95, 104, 164]}, "centre's_charge_e": {"intrinsic": 1.99, "Bader": 3.16}, "centre's_intrinsic_spin_population": 0.68, "dipole_moment_D": 0.49, "highest_filled_level_eV": -7.95, "orbital_gap_eV": 4.45, "zero_point_energy_kJ_per_mol": 31.2, "entropy_at_298_K_J_per_mol_K": 303, "strongest_harmonic_infrared_bands_[cm⁻¹,km/mol]": [[478, 45], [641, 11], [858, 408], [910, 126], [946, 173]], "atoms_Å": "P 0.000 0.000 0.000; F -0.166 1.292 -0.836; F -0.825 0.276 1.280; F 1.402 0.434 0.645; F -1.172 -0.798 -0.748"}}, {"species": "F", "name": "fluorine atom", "formula": "F", "smiles": "[F]", "spin": "doublet", "⟨S²⟩_in_ωB97M-V": 0.752}], "run_times": ["search over shapes, conformers and spins, with the learned potential OrbMol-v2, 2 runs (5 to 6 atoms): 12 to 23 s each on 4 vCPUs (AMD EPYC).", "PBE0-D3(BJ) relaxations and vibrations, in the DFT code, 3 runs (1 to 6 atoms): 4 to 77 s each on 4 vCPUs (AMD EPYC).", "single points in four functionals, with PBE0's charges and bond orders, in the DFT code, 3 runs (1 to 6 atoms): 3 to 20 s each on 4 vCPUs (AMD EPYC).", "CCSD(T) in a triple-zeta basis, and MP2 in a quadruple-zeta one, in the DFT code, 2 runs (5 to 6 atoms): 24 to 33 s each on 8 vCPUs (AMD EPYC).", "CCSD(T) in a triple-zeta basis, and MP2 in a quadruple-zeta one, in the DFT code (1 atoms): 4 s on 4 vCPUs (AMD EPYC).", "PBE0-D3(BJ) single points of the two unrelaxed fragments, in the DFT code (5 atoms): 4 s on 4 vCPUs (AMD EPYC)."]}